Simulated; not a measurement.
{"formula": "TlAgSe2", "space_group": "P-31m", "property": "a calculation that gave no result", "of": "relaxed structure and ground state", "method": {"name": "HSE06", "program": "VASP 6.6.1", "in_general": "The crystal is relaxed with density functional theory in VASP, a plane-wave PAW code, using HSE06, a hybrid functional with a quarter of exact exchange at short range, with spin. DFT starts from a learned potential's guess (PET-MAD or PET-OMat) where that lies near the starting structure, and from the starting structure too where the guess goes far. A few collinear magnetic orders are tried wherever a moment survives, and the relaxation keeps the starting symmetry unless such an order lowers it. All this is at 0 K, for perfectly ordered crystals, without zero-point energy, spin–orbit coupling, a Hubbard U or long-range dispersion forces. VASP gives the energies, forces and stresses, and our own optimiser moves the atoms and the cell, with the stress corrected for the finite cutoff."}, "notes": ["Its times may leave out other runs that it had begun."], "caution": "Some of these results are doubtful; see the notes after them.", "structure": {"relaxed_in": null, "starting_structure": "a measured one from the Crystallography Open Database", "before_relaxation": {"space_group": "P-31m", "cell": {"a": 9.7, "c": 8.25}, "sites": [["Tl", "2e", 0, 0, 0.242], ["Tl", "4h", "1/3", "2/3", 0.242], ["Ag", "6k", 0.35, 0, 0.242], ["Se", "6i", 0.142, 0.858, 0], ["Se", "6j", 0.142, 0.858, 0.5]]}}, "notes_on_the_results": {"notes": ["The cell is over our size limit for HSE06 in VASP, which counts its volume, electrons and k-points."], "on_the_method": {"caveats": ["This structure dates from 1965 and is probably wrong: it has flat rings of six Se, and most of its Tl has no bond to Se."]}}, "run_times": {"this_calculation": ["The learned potential PET-MAD, first guess at the structure, which DFT may not use (24 atoms): 13 s on 4 vCPUs (AMD EPYC).", "VASP, r²SCAN single point, 3 runs (24 atoms, light settings): from 11 min to 13 min (both of those: 12 k-points, spin-polarised) on 4 vCPUs (AMD EPYC), summing to 36 min.", "VASP, r²SCAN single point (24 atoms, 45 k-points, spin-polarised, light settings): 13 min on 16 vCPUs (AMD EPYC).", "The learned potential PET-OMat, finite-difference Hessian to precondition DFT's relaxation, 4 runs (24 atoms): 10 to 11 s each on 4 vCPUs (AMD EPYC), summing to 41 s.", "VASP, r²SCAN relaxation, 4 runs (24 atoms): from 7.2 min (12 k-points, 3 steps) to 52 min (12 k-points, 24 steps) on 16 vCPUs, summing to 1.8 h.", "Together these used 34 vCPU-hours."]}}